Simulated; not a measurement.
{"property": "hyperfine couplings of a paramagnetic defect, as ESR and ENDOR would see them", "host": "germanium", "formula": "Ge", "defect": "In on a site of Ge next to S on a site of Ge", "symbol": "In_Ge–S_Ge", "charge": 0, "spin_S": "1/2", "method": "Every coupling is calculated by DFT, and not measured, in the plane-wave PAW program VASP 6.6.1 (a patched build), with the tensors as in Szász, Hornos, Marsman and Gali (Phys. Rev. B 88, 075202). Each is under its method's name: the screened hybrid HSE06; DD-PBE0, an unscreened hybrid with a share of 1/ε∞ = 0.065 of exact exchange (with ε∞ from HSE06 in our DFT code); the meta-GGA r²SCAN; or the GGA PBEsol. With less exact exchange a trapped carrier tends to spread further. The cell has 216 sites, on the measured lattice (at 298 K, doi:10.1107/S0021889875010965), with one mean-value k-point, a cutoff of 280 eV and the PAW files Ge_GW, In and S_GW. The starting structure and the spin came from an earlier search over sites, shapes and spins, in r²SCAN and HSE06 in our DFT code. HSE06 relaxed it at that spin, aiming at forces under 0.05 eV/Å. Each method was then made self-consistent at that one structure and spin, from HSE06's orbitals. To show the one k-point's error, which is probably smaller in the hybrids, PBEsol was also run on a 2×2×2 Monkhorst–Pack mesh. It leaves out the frozen core's polarisation at Ge, In and S. No quadrupole coupling is given for In and Ge, as the field gradient there depends too much on the PAW file or on spin–orbit coupling. The calculation is scalar-relativistic, with no spin–orbit coupling, and so has no g shift and no orbital term. It has no vibrations either. Nuclear spins, moments and abundances are from EasySpin's table, after Stone (IAEA INDC(NDS)-0658 and 0650).", "lab_check": "For nuclei other than transition-metal guests' own, the method passed its check against 73 measured couplings of 45 centres: HSE06's median error in a coupling's size was 7%, with 65 within 30%. DD-PBE0's was 7%, r²SCAN's 10% and PBEsol's 19%. HSE06's median error in 16 measured quadrupole couplings' sizes was 8%, and 58 of 71 centres had the point group of their source's model. Signs weren't checked, and many of the measured values were read from abstracts or from others' tables. Another 8 measured centres have no finished calculation.", "known_error": "In tests in HSE06 on a few centres, the largest coupling of the atom with the most spin changed by up to 7% in a cell twice as large (5 centres, in SiC, AlN, Si₃N₄ and HfO₂), by up to 3% with a higher cutoff and finer grids (9 centres), and by under 1% when relaxed further (10). In the first two of those tests, weaker couplings changed by up to 11% and 6%. All of those were at the Γ point. For five more centres in smaller cells of InGaZnO₄, In₂O₃ and ZnO, three of them at a mean-value point, the higher cutoff and finer grids changed none by over 4%. In narrower gaps the spin reaches further, and the errors are larger: for Se⁺ in Si, in PBEsol, 512 sites on a mesh changed the nearest Si's coupling by about 20%, and a weaker one by over a factor of two. Each PAW file was tested on a few small radicals or free ions, against all-electron X2C in PySCF in the same functional, with the coupling's operator by our own code. Each isotope below has VASP's error in a for the worst test with s-like spin, and for the worst with pure p or d spin, whose a comes from polarisation alone, where there was such a test. Those errors are percentages of the all-electron HSE06 value, and a positive one lies on the side away from zero. With p or d spin, much of r²SCAN's and PBEsol's difference from HSE06 in a is this error in the core's treatment, so b and the atoms' spins compare the functionals more fairly. The field gradients weren't tested in that way. Quadrupole couplings of B, Zn, Ga, Ge and In may be somewhat off. Searching 61 defects again, with three times the random moves, found a lower state at 7 of their 183 stable charges (4%).", "definitions": "Couplings are for H = S·A·I, with the state's whole spin S, and include the sign of the isotope's magnetic moment. The isotropic part a is the contact term. The axial part b is half of the dipolar principal value of largest size, so an axial tensor has a + 2b along its axis and a − b across it. At g = 2, 28.0 MHz splits a line by 1 mT. Vzz is the electric field gradient's principal value of largest size, and η is |Vxx − Vyy|/|Vzz|. In the methods other than HSE06, b and Vzz are from the principal values whose axes lie nearest to HSE06's. An atom's spin is the net spin, in electrons, of all the space that is nearer to it than to any other atom, so a vacancy's is shared among its neighbours. The parts by angular momentum are those within its PAW sphere, which misses much of a diffuse orbital and can take in some of a neighbour's. Places are in Å from the defect's middle. They and the axes are in the Cartesian frame of the primitive cell below. A small v is a vacancy.", "notes": ["In HSE06 26% of the net spin lies on the half of the cell's atoms that are furthest from the defect and from its main spins, so the cell is too small for this state, and its couplings would be quite different in a real crystal.", "In PBEsol on the mesh a level is partly filled, or a filled one lies above an empty one, so there the state isn't a gapped ground state at this spin.", "In PBEsol the largest coupling of the atom with the most spin differs between the one k-point and the mesh by 28% of the larger, so the other methods' values may be rough too."], "structure_in_HSE06": {"in_words": "One S lies on a 4-fold site of Ge, with 3 Ge at 2.47 to 2.48 Å and 1 In at 2.65 Å. One In lies on a 4-fold site of Ge, with 3 Ge at 2.56 Å and 1 S at 2.65 Å. Those two atoms are 2.65 Å apart.", "atoms_as_element_x_y_z_spin": ["S -0.76 -0.76 0.76 0.05", "In 0.76 0.76 -0.76 0.01", "Ge -2.09 -2.09 -0.85 0.13", "Ge -2.09 0.85 2.09 0.13", "Ge 0.85 -2.09 2.09 0.13", "Ge 2.24 -0.73 -2.24 0.00", "Ge -0.72 2.24 -2.24 0.00", "Ge 2.24 2.24 0.73 0.00"]}, "spin_on_all_atoms_by_element": {"HSE06": {"Ge": 0.94, "In": 0.01, "S": 0.05}, "DD-PBE0": {"Ge": 0.94, "In": 0.01, "S": 0.05}, "r²SCAN": {"Ge": 0.94, "In": 0.01, "S": 0.05}, "PBEsol": {"Ge": 0.94, "In": 0.01, "S": 0.05}, "PBEsol on the mesh": {"Ge": 0.95, "In": 0.01, "S": 0.04}}, "isotopes": {"³³S": {"I": "3/2", "γ/2π_MHz/T": 3.272, "Q_barn": -0.0678, "natural_abundance_percent": 0.76, "tests_on_radicals": {"with s-like spin": {"all_electron_a_in_HSE06_MHz": 230, "VASP's_error_percent": {"HSE06": 1, "r²SCAN": -3, "PBEsol": 3}}, "with pure p spin": {"all_electron_a_in_HSE06_MHz": 34.3, "VASP's_error_percent": {"HSE06": -1, "r²SCAN": -18, "PBEsol": 18}}, "VASP's_error_in_b_in_HSE06_percent": 0}}, "¹¹⁵In": {"I": "9/2", "γ/2π_MHz/T": 9.386, "Q_barn": 0.77, "natural_abundance_percent": 95.71, "tests_on_radicals": {"with s-like spin": {"all_electron_a_in_HSE06_MHz": 3007, "VASP's_error_percent": {"HSE06": -1, "r²SCAN": 1, "PBEsol": 4}}, "with pure p spin": {"all_electron_a_in_HSE06_MHz": -489, "VASP's_error_percent": {"HSE06": 8, "r²SCAN": 53, "PBEsol": 2}}, "VASP's_error_in_b_in_HSE06_percent": 2}}, "⁷³Ge": {"I": "9/2", "γ/2π_MHz/T": -1.49, "Q_barn": -0.19, "natural_abundance_percent": 7.73, "tests_on_radicals": {"with s-like spin": {"all_electron_a_in_HSE06_MHz": -209, "VASP's_error_percent": {"HSE06": 1, "r²SCAN": -2, "PBEsol": 1}}, "with pure p spin": {"all_electron_a_in_HSE06_MHz": -60.2, "VASP's_error_percent": {"HSE06": -3, "r²SCAN": -14, "PBEsol": 0}}, "VASP's_error_in_b_in_HSE06_percent": 1}}}, "about_the_shells": "No symmetry was imposed on the runs. The approximate point group has those of the crystal's operations that keep the nearby atoms within 0.07 Å (0.2 Å in a flexible network, if its bonds match), and the main spins and their couplings within 15%, in HSE06 or on a mesh if one was run. Spins and tensors are averaged over it, since the supercell and its k-point often have less symmetry than the defect. Where they split like nuclei by more than that, the group found is too low. A shell is the nuclei of one element that lie about as far from the defect's middle and whose principal values match within about 5% of the largest, by symmetry or by chance. Its values are their mean, and its place, neighbours and axis are those of one of them. Only the defect's own atoms, those with the most spin and the most strongly coupled are given, and none that lies nearly as close to the defect's image in the next cell. The values are for one frozen structure, whose spin can be gathered on fewer atoms than ESR finds. A real centre that hops or tunnels between like distortions shows their average, and one on another of the host's sites may differ.", "approximate_point_group": "C3v", "shells": [{"nucleus": "³³S", "count": 1, "role": "the defect's own", "place_Å": "-0.76 -0.76 0.76", "from_the_nearest_atom_with_the_most_spin_Å": 2.47, "neighbours": "3 Ge at 2.47 to 2.48 Å and 1 In at 2.65 Å", "spin_on_each_atom": {"HSE06": 0.053, "DD-PBE0": 0.05, "r²SCAN": 0.051, "PBEsol": 0.048, "PBEsol on the mesh": 0.038}, "spin_in_its_sphere_in_HSE06": {"s": 0.048, "p": -0.012, "d": 0.004}, "isotropic_a_MHz": {"HSE06": 272, "DD-PBE0": 201, "r²SCAN": 245, "PBEsol": 166, "PBEsol on the mesh": 138}, "axial_b_MHz": {"HSE06": 4.4, "DD-PBE0": 2.71, "r²SCAN": 4.26, "PBEsol": 1.84, "PBEsol on the mesh": 0.89}, "principal_values_in_HSE06_MHz": [281, 267, 267], "axis_of_b_in_HSE06": "0.58 0.58 -0.58", "quadrupole_coupling_eQVzz/h_MHz": {"HSE06": 12.9, "DD-PBE0": 11.7, "r²SCAN": 12.7, "PBEsol": 10.9, "PBEsol on the mesh": 12.3}, "η_in_HSE06": 0.0}, {"nucleus": "¹¹⁵In", "count": 1, "role": "the defect's own", "caution": "Some of these results are doubtful; see the notes after them.", "place_Å": "0.76 0.76 -0.76", "from_the_nearest_atom_with_the_most_spin_Å": 4.03, "neighbours": "3 Ge at 2.56 Å and 1 S at 2.65 Å", "spin_on_each_atom": {"HSE06": 0.009, "DD-PBE0": 0.008, "r²SCAN": 0.007, "PBEsol": 0.008, "PBEsol on the mesh": 0.011}, "spin_in_its_sphere_in_HSE06": {"s": 0.001, "p": 0.004}, "isotropic_a_MHz": {"HSE06": 23.8, "DD-PBE0": 40.9, "r²SCAN": 38.1, "PBEsol": 52.5, "PBEsol on the mesh": 30.7}, "axial_b_MHz": {"HSE06": 1.86, "DD-PBE0": 1.71, "r²SCAN": 1.17, "PBEsol": 1.64}, "principal_values_in_HSE06_MHz": [27.6, 22.0, 22.0], "axis_of_b_in_HSE06": "0.58 0.58 -0.58", "notes_on_the_results": {"caution": ["Between the one k-point and the mesh, PBEsol differs by over a third in this shell's largest hyperfine coupling, so every method is rough there."]}}, {"nucleus": "⁷³Ge", "count": 3, "role": "the one with the most spin in HSE06", "place_Å": "-2.09 -2.09 -0.85", "neighbours": "3 Ge at 2.45 Å and 1 S at 2.47 Å", "spin_on_each_atom": {"HSE06": 0.128, "DD-PBE0": 0.098, "r²SCAN": 0.121, "PBEsol": 0.081, "PBEsol on the mesh": 0.063}, "spin_in_its_sphere_in_HSE06": {"s": 0.016, "p": 0.058}, "isotropic_a_MHz": {"HSE06": -55.2, "DD-PBE0": -44.9, "r²SCAN": -53.8, "PBEsol": -38.3, "PBEsol on the mesh": -27.7}, "axial_b_MHz": {"HSE06": -5.9, "DD-PBE0": -4.56, "r²SCAN": -5.66, "PBEsol": -3.76}, "principal_values_in_HSE06_MHz": [-67.0, -49.4, -49.2], "axis_of_b_in_HSE06": "0.61 0.61 0.51"}, {"nucleus": "⁷³Ge", "count": 6, "caution": "Some of these results are doubtful; see the notes after them.", "place_Å": "-2.04 -4.87 -3.62", "from_the_nearest_atom_with_the_most_spin_Å": 3.92, "neighbours": "4 Ge at 2.45 to 2.46 Å", "spin_on_each_atom": {"HSE06": 0.017, "DD-PBE0": 0.015, "r²SCAN": 0.016, "PBEsol": 0.014, "PBEsol on the mesh": 0.01}, "spin_in_its_sphere_in_HSE06": {"s": 0.005, "p": 0.004, "d": 0.001}, "isotropic_a_MHz": {"HSE06": -20.2, "DD-PBE0": -19.3, "r²SCAN": -20.1, "PBEsol": -18.1, "PBEsol on the mesh": -11.2}, "axial_b_MHz": {"HSE06": -0.54, "DD-PBE0": -0.45, "r²SCAN": -0.56, "PBEsol": -0.38, "PBEsol on the mesh": -0.23}, "principal_values_in_HSE06_MHz": [-21.3, -19.9, -19.4], "axis_of_b_in_HSE06": "0.85 0.49 0.20", "notes_on_the_results": {"caution": ["Between the one k-point and the mesh, PBEsol differs by over a third in this shell's largest hyperfine coupling, so every method is rough there."]}}, {"nucleus": "⁷³Ge", "count": 6, "place_Å": "-0.63 5.03 6.29", "from_the_nearest_atom_with_the_most_spin_Å": 6.1, "neighbours": "4 Ge at 2.45 Å", "spin_on_each_atom": {"HSE06": 0.013, "DD-PBE0": 0.013, "r²SCAN": 0.013, "PBEsol": 0.012, "PBEsol on the mesh": 0.009}, "spin_in_its_sphere_in_HSE06": {"s": 0.005, "p": 0.003}, "isotropic_a_MHz": {"HSE06": -17.5, "DD-PBE0": -17.4, "r²SCAN": -17.7, "PBEsol": -16.7, "PBEsol on the mesh": -12.6}, "axial_b_MHz": {"HSE06": -0.44, "DD-PBE0": -0.39, "r²SCAN": -0.47, "PBEsol": -0.34, "PBEsol on the mesh": -0.15}, "principal_values_in_HSE06_MHz": [-18.4, -17.2, -16.9], "axis_of_b_in_HSE06": "0.83 0.55 0.09"}, {"nucleus": "⁷³Ge", "count": 6, "place_Å": "-2.04 -7.69 -6.45", "from_the_nearest_atom_with_the_most_spin_Å": 7.93, "neighbours": "4 Ge at 2.45 Å", "spin_on_each_atom": {"HSE06": 0.008, "DD-PBE0": 0.009, "r²SCAN": 0.009, "PBEsol": 0.009, "PBEsol on the mesh": 0.007}, "spin_in_its_sphere_in_HSE06": {"s": 0.003, "p": 0.001}, "isotropic_a_MHz": {"HSE06": -12.1, "DD-PBE0": -13.2, "r²SCAN": -12.9, "PBEsol": -13.1, "PBEsol on the mesh": -9.34}, "axial_b_MHz": {"HSE06": -0.24, "DD-PBE0": -0.24, "r²SCAN": -0.28, "PBEsol": -0.22, "PBEsol on the mesh": -0.06}, "principal_values_in_HSE06_MHz": [-12.6, -12.0, -11.8], "axis_of_b_in_HSE06": "0.88 0.46 -0.14"}, {"nucleus": "⁷³Ge", "count": 6, "place_Å": "-0.59 2.22 3.46", "from_the_nearest_atom_with_the_most_spin_Å": 2.45, "neighbours": "4 Ge at 2.45 to 2.46 Å", "spin_on_each_atom": {"HSE06": 0.016, "DD-PBE0": 0.014, "r²SCAN": 0.014, "PBEsol": 0.013, "PBEsol on the mesh": 0.012}, "spin_in_its_sphere_in_HSE06": {"s": 0.002, "p": 0.002, "d": 0.002}, "isotropic_a_MHz": {"HSE06": -6.56, "DD-PBE0": -7.68, "r²SCAN": -7.4, "PBEsol": -7.54, "PBEsol on the mesh": -6.28}, "axial_b_MHz": {"HSE06": -0.46, "DD-PBE0": -0.38, "r²SCAN": -0.46, "PBEsol": -0.31, "PBEsol on the mesh": -0.23}, "principal_values_in_HSE06_MHz": [-7.47, -6.37, -5.84], "axis_of_b_in_HSE06": "0.87 0.39 0.31"}, {"nucleus": "⁷³Ge", "count": 3, "caution": "Some of these results are doubtful; see the notes after them.", "place_Å": "6.44 3.61 -3.61", "from_the_nearest_atom_with_the_most_spin_Å": 9.8, "neighbours": "4 Ge at 2.45 to 2.46 Å", "spin_on_each_atom": {"HSE06": 0.003, "DD-PBE0": 0.004, "r²SCAN": 0.004, "PBEsol": 0.005, "PBEsol on the mesh": 0.003}, "spin_in_its_sphere_in_HSE06": {"s": 0.002}, "isotropic_a_MHz": {"HSE06": -6.21, "DD-PBE0": -7.95, "r²SCAN": -6.99, "PBEsol": -8.6, "PBEsol on the mesh": -5.65}, "axial_b_MHz": {"HSE06": -0.09, "DD-PBE0": -0.11, "r²SCAN": -0.11, "PBEsol": -0.11, "PBEsol on the mesh": -0.02}, "principal_values_in_HSE06_MHz": [-6.38, -6.13, -6.12], "axis_of_b_in_HSE06": "0.67 0.52 -0.52", "notes_on_the_results": {"caution": ["Between the one k-point and the mesh, PBEsol differs by over a third in this shell's largest hyperfine coupling, so every method is rough there."]}}], "agreement_between_methods": {"about": "Each is against HSE06. The overlap is 1 − Σ|s − s′|/Σ(|s| + |s′|) over all atoms, and is 1 where their spins are the same. The counts and the mean are over the shells above that have a principal value of 5 MHz or more in HSE06, and the mean is of the changes' sizes, in the principal value whose axis lies nearest to that of HSE06's largest.", "DD-PBE0": {"overlap_of_the_atoms'_spins": 0.88, "shells_with_the_same_sign_of_a": "8 of 8", "same_strongest_shell": true, "mean_change_in_the_largest_principal_value_percent": 20}, "r²SCAN": {"overlap_of_the_atoms'_spins": 0.96, "shells_with_the_same_sign_of_a": "8 of 8", "same_strongest_shell": true, "mean_change_in_the_largest_principal_value_percent": 11}, "PBEsol": {"overlap_of_the_atoms'_spins": 0.81, "shells_with_the_same_sign_of_a": "8 of 8", "same_strongest_shell": true, "mean_change_in_the_largest_principal_value_percent": 31}}, "host_crystal": {"space_group": "Fd-3m", "primitive_cell_Å": ["0.0000 2.8289 -2.8289", "-2.8285 -2.8288 0.0000", "0.0000 2.8289 2.8289"], "supercell_matrix": [[3, 6, 3], [3, 0, 3], [3, 0, -3]], "nearest_image_Å": 17}, "run_times": ["a rough start in PBEsol or PBEsol+U, an HSE06 relaxation, and the couplings in HSE06 and then in the three other methods, and in PBEsol on a mesh, in VASP (216 atoms): 6,510 s on 32 vCPUs (AMD EPYC)."]}